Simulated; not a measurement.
{"film": "amorphous In–Sn oxide (In:Sn = 9:1)", "defect": "an oxygen vacancy", "series": "Oxygen vacancies in amorphous In–Sn oxide (In:Sn = 9:1), from site to site", "method": "Plane-wave PAW DFT in our DFT code, at the one k-point (¼, ¼, ¼) and at the film's own fixed lattice. r²SCAN found the structures, with the middle of a smooth cutoff at 330 eV in the searches and then at 540 eV. HSE06, DD-PBE0 and HISS are single points at those structures, at 510 eV. DD-PBE0 has 1/ε∞ = 0.242 of exact exchange, by the film's calculated ε∞, and HISS is a double range-separated hybrid. An even number of electrons was relaxed without spin, and then tested for a lower magnetic state in r²SCAN, but in the hybrids only at saddles with a narrow gap. \"HSE06, relaxed\" is no single point, but has each structure converged again in HSE06. At each charge DFT relaxed starting structures about the site, and for a full shell that stayed there a learned potential proposed more. The lowest form at the site was taken, which needn't be the lowest in the cell. Where hops were searched, it then settled, step by step, into any lower minimum that it reaches with its electrons kept, either over less than 0.2 eV or, if that minimum is no hop away, by a way no higher than its lowest hop. Values are for the settled form unless they say otherwise. A vacancy lies at that O site of the perfect film which is left over when all O are matched to those by the least movement, so it can move while trapped electrons stay on some of the same metals. An ionised one often settles at another site, and its main level then includes that move. Annealing, which wasn't done, would let an ionised one find lower sites and the glass close up further about it, and so raise its levels. Where no other start held two electrons, some moved metals or an O by 1 to 3 Å to make room for them, and how fast such a form arises is unknown. A formation energy has the Fermi level at the conduction edge, counts O from ½O₂ and H from ½H₂ at rest, and has Kumagai and Oba's correction for a charge's images. A level (q/q′) is the Fermi level at which those charges tie. Levels are counted from the same method's conduction edge in the perfect cell, with its atoms at rest, so a negative one is in the gap and a positive one in the band. That edge is at Γ, from a 2×2×2 mesh. Electrons that spread over more than a quarter of the atoms are the band's, and give no value. Atoms' shares and charges, lengths and harmonic wavenumbers are r²SCAN's. A free energy adds the ideal gas and three modes for each atom that comes or goes, and no other change in the film's vibrations or edges. To see whether the glass itself had relaxed, each full shell's form was undone, with any missing O put back in the best of up to 25 holes. A form one hop away wasn't, and may include such a gain. It's the end of one of the lowest few hops, and others may end lower. A metal counts as bonded to O and to H within 2.65 and 2.45 Å for In and 2.6 and 2.35 Å for Sn. A bond to O is broken or made if it passes that by 0.15 Å on both sides. Coordinates are in Å from the O, the vacant site, the H or the middle of two H.", "film's_making": "The film is modelled by 6 cubic and periodic cells of 153 atoms, with no surface and no hydrogen of their own. They're fully oxidised (In at +3, Sn at +4), so no cation dopes them, and they have no carriers. A learned potential cooled each from a melt, at 30 K/ps from 1,900 to 700 K, at no pressure. Its cations began mixed at random, and cells so small can't show whether they would separate. 6 more of this film's cells were dropped for beginning to crystallise. r²SCAN relaxed the cells to zero pressure, though a cube keeps a shear stress, mostly of 1 to 2 GPa, and aged them: it put a vacancy (neutral, and +2) or a proton at each O, or a hydride beside each metal atom, relaxed, undid that and relaxed again, and kept forms that were over 0.04 eV lower with no O–O or metal–metal bond. A wider search can still find lower ones. A sputtered or ALD film isn't made so, and its structure may differ.", "known_errors": "A random sample of defects was repeated, across some tens of amorphous oxides of In or Sn with various other cations. At the same structures, 34 r²SCAN levels differed in VASP by 0.03 eV, and 70 formation energies by 0.05 (root mean squares; 2 and 4% of the gap). From each method's conduction edge, 136 levels lay on average 0.53 eV higher in r²SCAN than in the RPA with G₀W₀'s edge, and 0.38 higher in HSE06 (20 and 14% of G₀W₀'s gap). DD-PBE0's and HISS's differed from the RPA's by 2 and 4% of it (root mean squares), though their gaps are 19 and 23% wider. None of those was a one-electron level, or that of a hydroxyl's own search. The following tests are of the same methods in amorphous In–Ga–Zn oxides, and not in this film. At 34 sites r²SCAN's search was repeated with twice the effort and another seed. Of their 60 forms, 49 kept their energy within 0.05 eV. Seven came out lower, by up to 0.4 eV (about 30% of r²SCAN's gap), and four higher, by up to 0.75. Forms in five compositions were relaxed again in cells eight times as large, in r²SCAN at the lower cutoff and with no new search. Some bare vacancies then gave their electrons to the band, and fell by 0.4 to 1.5 eV (30% of r²SCAN's gap or more), so the small cell can hold forms that a film wouldn't. They were all three neutral ones whose filled level lay within 0.3 eV of the conduction edge, three of 13 from there to 0.7, and seven of nine at +1 within 0.6, but none of 13 deeper forms. With electrons kept at the defect, 39 levels moved by 0.05 eV (root mean square; 4% of that gap), and 81 formation energies by 0.06, but 20 others, in which more than five atoms move over 0.5 Å, by 0.18 (15%). Where the ionised vacancy barely stays at its site, how far it settles depends on the search. ", "lab_check": "Nothing that this method gives for defects in this film has been checked against measurements. Against six measured amorphous oxides with Sn or Mg, HSE06's gaps were on average 31% too narrow, and HISS's and DD-PBE0's 12 and 15% off (root mean squares). What follows is of the same method in oxides of In, Ga and Zn alone. We found no measured thermodynamic level or formation energy of this defect in an amorphous film, so those and their trends with composition are unchecked. In crystalline ZnO, each method makes the vacancy deep, with no stable +1 charge, as is observed. Its filled level's depth there was 32% (1.0 eV) less than its absorption peak's energy in HSE06, which misses our bar of 0.8 eV, and 9 to 11% less in DD-PBE0 and HISS. With no bar set, 53 neutral vacancies' filled levels in amorphous InGaZnO₄ were compared with the mean optical depths of states in two sorts of transistor, which were put down to vacancies only by comparison with DFT. On average HSE06's were 17 and 31% too shallow, DD-PBE0's 36 and 13% too deep, and HISS's within 15%. HSE06's gap of amorphous InGaZnO₄ is 21% under measured ones, and DD-PBE0's and HISS's are 8 to 9% over.", "cell": {"atoms": "In54 Sn6 O93", "side_Å": 12.59, "film's_density_g/cm³": 6.94}, "site": "cell 2, site 70 (In3Sn), an O that was chosen at random, apart from its cell's others", "that_O_in_the_perfect_film": {"its_metals_(and_how_many_O_each_has)": "Sn at 2.12 Å (6 O), In at 2.16 Å (6 O), In at 2.39 Å (6 O), In at 2.54 Å (6 O)", "Bader_charge_e": -1.32, "electron's_potential_energy_over_the_mean_at_O_eV": -0.12, "atoms_within_3.5_Å_xyz": "O 0.00 0.00 0.00; Sn -0.28 1.02 -1.84; In 0.41 -1.98 -0.76; In -1.72 -0.61 1.55; In -0.60 2.23 1.06; O -0.41 0.74 2.62; O -2.16 0.21 -1.82; O 0.33 -0.92 -2.67; O -2.45 1.31 0.75; O 2.57 -1.25 -0.94; O -0.32 2.88 -0.94; In 2.93 0.81 -0.52; In 1.29 -0.64 2.76; O 1.67 1.42 -2.25; O 2.63 0.55 1.67; O -2.24 -2.33 0.42; O -0.40 -1.97 2.63"}, "cell's_gap_eV": {"r²SCAN": 0.86, "HSE06": 1.76, "DD-PBE0": 2.37, "HISS": 2.68, "HSE06, relaxed": 1.83}, "calculated_static_permittivity_in_the_correction": 17.5, "charges": [{"charge": "+2", "starting_structures": "28, of which 6 went to another place or bonding", "film's_change": {"furthest_move": "O by 1.66 Å", "move_over_0.5_Å": "9 O, 2 In and 1 Sn", "bonds_broken": "6 In–O and 1 Sn–O", "bonds_made": "6 In–O and 2 Sn–O"}, "atoms_within_3.5_Å_xyz": "O -0.51 -0.50 -1.99; O -1.76 1.26 -0.19; In 0.09 -2.08 -0.72; O 2.04 -1.25 -0.46; O -0.44 0.76 2.27; Sn -0.52 1.48 -1.87; In -1.90 -0.59 1.70; In -0.31 2.48 0.95; In 2.71 0.75 -0.63; O -1.95 -2.21 0.31; In 1.25 -0.71 2.74; O 1.47 1.61 -2.20; O 2.53 0.59 1.79; O 1.94 2.62 0.22; O -0.46 -1.96 2.62", "formation_energy_eV": {"r²SCAN": 1.92, "HSE06": 1.92, "DD-PBE0": 2.47, "HISS": 3.04, "HSE06, relaxed": 1.99}, "of_which_the_images'_correction_in_r²SCAN_eV": 0.22, "a_lower_form_one_hop_away": {"hop": "the vacancy moves", "barrier_in_r²SCAN_eV": 1.37, "formation_energy_eV": {"r²SCAN": 1.09, "HSE06": 1.2, "DD-PBE0": 1.75, "HISS": 2.4, "HSE06, relaxed": 1.28}}}, {"charge": "+1", "starting_structures": "3, of which 3 gave electrons to the conduction band", "no_form": "r²SCAN found none here, and the hybrids weren't tried."}, {"charge": "0", "starting_structures": "44, of which 9 gave electrons to the conduction band", "trapped_electrons": {"of_the_highest_filled_level": "In with 5 O has 16% (and gains 0.51 e), Sn with 5 O has 7% (and gains 0.31 e)", "closest_of_those_metals": "In–Sn at 3.29 Å, against 3.26 in the perfect film"}, "film's_change": {"furthest_move": "O by 0.17 Å"}, "atoms_within_3.5_Å_xyz": "In 0.35 -1.93 -0.68; Sn -0.25 1.06 -1.94; In -1.78 -0.67 1.67; O -0.34 0.69 2.48; In -0.64 2.30 1.06; O -2.09 0.18 -1.78; O -2.38 1.23 0.71; O 0.36 -0.91 -2.68; O 2.55 -1.20 -0.94; O -0.29 2.86 -0.94; O 2.61 0.55 1.63; In 1.33 -0.69 2.77; In 2.99 0.85 -0.56; O 1.70 1.43 -2.30; O -2.26 -2.33 0.47; O -0.41 -2.00 2.67", "trapped_electrons'_Kohn–Sham_level_eV": {"r²SCAN": 0.11, "HSE06": -0.18, "DD-PBE0": -0.73, "HISS": -0.45}, "formation_energy_eV": {"r²SCAN": 3.8, "HSE06": 3.59, "DD-PBE0": 3.62, "HISS": 4.21}}], "level_(+2/0)_from_the_conduction_edge_eV": {"r²SCAN": 0.94, "HSE06": 0.84, "DD-PBE0": 0.58, "HISS": 0.58}, "that_level_with_the_lower_forms_one_hop_away_eV": {"r²SCAN": 1.35, "HSE06": 1.19, "DD-PBE0": 0.94, "HISS": 0.9}, "stable_charge_at_the_conduction_edge,_before_any_hop": {"r²SCAN": "+2", "HSE06": "+2", "DD-PBE0": "+2", "HISS": "+2"}, "those_methods_agree_on_it": true, "notes": ["At charge +2, the film doesn't go back once the defect is undone, but in r²SCAN stays 0.46 eV over where it began.", "At charge 0, in r²SCAN and HSE06, the highest filled level lies over the conduction edge or within 0.3 eV of it, so in a larger cell the band may take its electrons.", "At charge 0, relaxing in HSE06 led to another structure, with a move of 0.8 Å, so that has no value.", "At charge 0, r²SCAN's search found a way under 0.2 eV high on which it gives electrons to the conduction band."], "note_on_the_runs": "A run of rough relaxations has up to four, with the time of all and the steps of the longest.", "run_times": ["rough r²SCAN relaxations of a search, in our DFT code, 37 runs (152 to 153 atoms): 74 to 2,418 s each on 4 vCPUs (AMD EPYC, Intel Xeon).", "relaxations with a learned potential, and not DFT, 2 runs (152 atoms): 8 s each on one shared H100.", "r²SCAN relaxation and single point, in our DFT code, 4 runs (152 to 153 atoms): 151 to 1,335 s each on 8 vCPUs (AMD EPYC, Intel Xeon).", "single points in HSE06, DD-PBE0, HISS, with the search for lower states, in our DFT code, 3 runs (152 to 153 atoms): 41 to 57 s each on one H100.", "HSE06 relaxation and single point, in our DFT code, 3 runs (152 to 153 atoms): 20 to 25 s each on one H100.", "the molecule O₂ in each method, in our DFT code (2 atoms): 290 s on 8 vCPUs (AMD EPYC).", "r²SCAN force constants by finite differences, in our DFT code (153 atoms): 211 s on 8 vCPUs (AMD EPYC).", "single points in r²SCAN, HSE06, DD-PBE0, HISS, with the search for lower states, in our DFT code (153 atoms): 121 s on one H100.", "single points in HSE06, with the search for lower states, in our DFT code (153 atoms): 32 s on one H100."]}